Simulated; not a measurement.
{"subject": "Segregation of N as an interstitial to the (112)[1-10] symmetric tilt boundary of WSi2 (C11b)", "series": ["Guests as interstitials at the (112)[1-10] symmetric tilt boundary of WSi2 (C11b), in which the guest changes", "N as an interstitial at the grain boundaries of WSi2 (C11b), in which the boundary changes"], "method": "Plane-wave PAW r²SCAN, at a cutoff of 510 eV, with no spin–orbit coupling, zero-point energy or entropy. The periodic cell has 168 sites and one guest for every 0.82 nm² of the boundary, 9.1 Å from its images. Its size is fixed, and its second boundary, whose atoms are held, is 14.1 Å away. The learned potential PET-MAD proposed forms at the boundary from 57 starts. r²SCAN relaxed 9 of those forms, mostly the likeliest to be lowest. The perfect crystal, in a cell of 81 sites, was searched likewise. Throughout, the perfect crystal included, the guest is an added atom. It may prefer another sort of site, which isn't compared here. A guest beside a vacancy wasn't tried, and a large one may lie lower there. Relaxations ran to 0.015 eV/Å, looser than the program's default, on 5 k-points with a Gaussian smearing of 0.25 eV. Each energy is a single point on 24 k-points, at a smearing of 0.15 eV, with a search for lower electronic states, extrapolated to no smearing. In those the program solves a few k-points and interpolates to the rest, which isn't its default, and the search's trials take a coarser mesh. The other cells' meshes are about as dense. The other methods are such single points on r²SCAN's lowest structures, scaled to their own volume of WSi2: PBEsol (480 eV, lengths × 0.9988) and RPBE (480 eV, lengths × 1.011). Neighbours are an element's atoms up to 1.25 times as far as its nearest. A segregation energy is a form's energy less that of the guest's lowest form in the perfect crystal, so a negative one means that the boundary binds it. The perfect crystal's lowest form was also relaxed in r²SCAN in a cell of 432 sites. That changes its lowest energy by -0.07 eV in r²SCAN, -0.06 eV in PBEsol and -0.06 eV in RPBE, and the segregation energies count from there. Whether the guest would dissolve or precipitate isn't tested.", "known_errors": "In our tests on 6 cases in conducting compounds, twice the area moved the lowest segregation energy by 0.03 eV on average (3% of the mean size, and at most 0.05 eV), and the change in the work of separation by 0.02 eV on average (2% of the mean size, and at most 0.03 eV). Harder searches on other potentials found a form over 0.05 eV lower, in the bulk or at the boundary, in 1 of 20 random cases, and on the faces in 1 of 20. The wider cells were of NiAl, RuAl and TiN, the searches were in those, ZrN and TaN, and neither had a silicide or an antisite. An added guest in a conducting compound has many forms. In MoSi2 and WSi2 a defect's energy can converge slowly with the cell's size. So a weak binding's sign may differ at a lower coverage. ", "lab_check": "Too few measurements could be compared to pass or fail our segregation energies in conducting compounds. Against the only one, a loosely measured free energy in NiAl, r²SCAN bound the guest too strongly, by 438% of the measured size.", "clean_boundary": {"method": "r²SCAN", "crystal": "C11b", "disorientation_deg": 60.27, "energy_J_m2": 1.663, "excess_volume_A": 0.39, "work_of_separation_J_m2": 3.43, "roomiest_hole_radius_A": 2.3, "roomiest_hole_radius_in_the_bulk_A": 1.74, "repeat_in_coincidence_cells": 1, "found_by": "A search of 8,055 trials on interatomic potentials, ranked by the learned PET-MAD, varied the grains' slide, the boundary's number of atoms and its repeat, at the crystal's composition. r²SCAN relaxed the lowest candidates, and this is the lowest of those that ended soundly, or the simplest that ties with it. Another form lies within 3% of its energy."}, "in_the_perfect_crystal": [{"form": "interstitial", "r²SCAN": {"nearest_site_of_the_clean_cell_A": 1.66, "guest_to_neighbours_A": {"Si": [1.76, 1.76], "W": [2.04, 2.04]}, "guest_Voronoi_volume_A3": 8.5, "largest_move_of_the_host_A": 0.22, "guest_Bader_charge_e": -2.21}}, {"form": "interstitial", "r²SCAN": {"nearest_site_of_the_clean_cell_A": 1.42, "guest_to_neighbours_A": {"Si": [1.72, 1.72], "W": [1.98, 2.38, 2.38]}, "guest_Voronoi_volume_A3": 9.6, "largest_move_of_the_host_A": 0.38, "guest_Bader_charge_e": -2.15, "above_the_lowest_eV": 0.58}}], "at_the_boundary": [{"form": "interstitial, 1.4 Å from the plane", "such_places_per_nm2": 19.51, "r²SCAN": {"nearest_site_of_the_clean_cell_A": 1.67, "guest_to_neighbours_A": {"Si": [1.76, 1.77], "W": [2.06, 2.07]}, "guest_Voronoi_volume_A3": 9.9, "largest_move_of_the_host_A": 0.32, "guest_Bader_charge_e": -2.16, "segregation_energy_eV": -1.48}}, {"form": "interstitial, 1.4 Å from the plane", "such_places_per_nm2": 9.75, "r²SCAN": {"nearest_site_of_the_clean_cell_A": 1.39, "guest_to_neighbours_A": {"Si": [1.69, 1.78, 1.84], "W": [2.01]}, "guest_Voronoi_volume_A3": 9.0, "largest_move_of_the_host_A": 0.34, "guest_Bader_charge_e": -2.36, "segregation_energy_eV": -1.29}}, {"form": "interstitial, 0.4 Å from the plane", "such_places_per_nm2": 19.51, "r²SCAN": {"nearest_site_of_the_clean_cell_A": 1.21, "guest_to_neighbours_A": {"Si": [1.71, 1.77, 1.83], "W": [2.13]}, "guest_Voronoi_volume_A3": 10.2, "largest_move_of_the_host_A": 0.51, "guest_Bader_charge_e": -2.38, "segregation_energy_eV": -1.21}}, {"form": "interstitial, on the plane", "such_places_per_nm2": 9.75, "r²SCAN": {"nearest_site_of_the_clean_cell_A": 1.61, "guest_to_neighbours_A": {"Si": [1.82, 1.82], "W": [2.04, 2.52, 2.52]}, "guest_Voronoi_volume_A3": 12.2, "largest_move_of_the_host_A": 0.4, "guest_Bader_charge_e": -2.03, "segregation_energy_eV": -1.17}}, {"form": "interstitial, 1.3 Å from the plane", "such_places_per_nm2": 19.51, "r²SCAN": {"nearest_site_of_the_clean_cell_A": 1.6, "guest_to_neighbours_A": {"Si": [1.77, 1.87], "W": [2.02, 2.03]}, "guest_Voronoi_volume_A3": 10.9, "largest_move_of_the_host_A": 0.34, "guest_Bader_charge_e": -2.09, "segregation_energy_eV": -1.15}}, {"form": "interstitial, 2.5 Å from the plane", "such_places_per_nm2": 9.75, "r²SCAN": {"nearest_site_of_the_clean_cell_A": 1.43, "guest_to_neighbours_A": {"Si": [1.75, 1.76], "W": [2.0, 2.33, 2.33]}, "guest_Voronoi_volume_A3": 9.9, "largest_move_of_the_host_A": 0.46, "guest_Bader_charge_e": -2.13, "segregation_energy_eV": -0.72}}], "lowest_form": {"segregation_energy_eV": {"r²SCAN": -1.48, "PBEsol": -1.32, "RPBE": -1.28}, "agreement": "The methods agree on the sign. In r²SCAN, PBEsol and RPBE the boundary binds the guest. They span 0.20 eV, or 14% of the largest."}, "cohesion": {"method": "The cell is parted at the weakest cut that was found for the clean boundary (others may be as weak) by 13 Å of vacuum, with a dipole correction, and relaxed. The change in the work of separation is the guest's energy on the faces less that in its lowest form at the boundary (Rice and Wang's measure), so a positive one strengthens it and a negative one embrittles it. This is ideal brittle parting, with no plasticity, and it matters only as far as the guest gathers there. r²SCAN relaxed 3 of the potential's forms on the faces.", "lab_check": "Too few measurements could be compared to pass or fail our changes to cohesion in conducting compounds. r²SCAN had the right sign for 0 of 2 guests that mechanical tests find to strengthen NiAl's boundaries, or for 2 of 2 with the guest left where the cut finds it. No other compound was checked.", "with_the_guest_in_its_lowest_form_on_or_just_under_either_face": {"form": "added, 0.7 Å beyond the outermost plane of a face that ends in Si", "r²SCAN": {"guest_to_neighbours_A": {"Si": [1.71], "W": [1.85]}, "largest_move_of_the_host_A": 0.4, "guest_Bader_charge_e": -1.6, "change_in_work_function_eV": 0.18, "segregation_energy_eV": -3.52}, "change_in_work_of_separation_eV_per_guest": {"r²SCAN": -2.05, "PBEsol": -1.93, "RPBE": -2.07}, "at_this_coverage": {"r²SCAN": {"J_m2": -0.4, "percent_of_the_clean_work": -11.7}}, "agreement": "The methods agree on the sign. In r²SCAN, PBEsol and RPBE it lowers the work of separation of the boundary. They span 0.14 eV, or 7% of the largest."}, "with_the_guest_left_where_that_cut_finds_it": {"form": "added, 0.7 Å beyond the outermost plane of a face that ends in Si", "r²SCAN": {"guest_to_neighbours_A": {"Si": [1.71], "W": [1.85]}, "largest_move_of_the_host_A": 0.4, "guest_Bader_charge_e": -1.6, "change_in_work_function_eV": 0.18, "segregation_energy_eV": -3.52}, "change_in_work_of_separation_eV_per_guest": {"r²SCAN": -2.05, "PBEsol": -1.93, "RPBE": -2.07}, "at_this_coverage": {"r²SCAN": {"J_m2": -0.4, "percent_of_the_clean_work": -11.7}}, "agreement": "The methods agree on the sign. In r²SCAN, PBEsol and RPBE it lowers the work of this parting, which isn't the easiest. They span 0.14 eV, or 7% of the largest."}}, "structure": {"about": "The lowest form at the boundary, relaxed in r²SCAN, in Å, from the guest outwards. The boundary is normal to z.", "cell": [[9.084, 0.0, 0.0], [4.542, 9.029, 0.0], [0.0, 0.0, 28.266]], "atoms": "N 0.00 0.00 0.00; Si -1.37 1.08 0.26; Si 1.01 -0.01 -1.46; W 1.22 0.06 1.66; W -1.38 -1.27 -0.88; Si 1.01 -2.24 0.14; Si 1.07 2.40 0.18; Si -1.36 1.11 -2.20; Si -1.17 1.07 2.53; Si 3.24 1.05 0.32; W 3.24 -1.15 -0.78; W 0.97 2.21 -2.68; W 0.97 -2.28 -2.68; W -1.29 3.33 -0.79; Si -1.27 -3.45 0.30; Si 1.05 -2.19 2.82; W -3.52 0.03 1.44; Si -1.31 -1.18 -3.38; Si 1.06 2.35 2.82; Si -3.59 -0.01 -1.34; W -1.23 -1.13 3.66; Si 3.26 1.11 -2.12; Si 0.96 -0.02 -4.03; Si -3.55 -2.20 0.10; Si -1.32 -3.44 -2.14; Si 1.05 0.01 4.24; Si 3.40 1.07 2.58; Si -1.22 -3.45 2.56; W 3.27 3.37 -0.80; Si 0.98 4.49 -1.35; Si 3.23 -1.16 -3.34; W 1.04 -4.50 1.46; Si -1.30 3.36 -3.34; Si -3.50 -2.17 2.79; W -1.30 1.10 -4.71; W -3.60 -2.28 -2.71; W 3.32 -1.15 3.68; W -1.21 3.38 3.66; Si -1.22 1.11 4.99; Si -3.58 -0.02 -4.01; Si -3.49 0.00 4.21; Si 3.24 3.35 -3.35; W 3.24 1.09 -4.69; Si 0.98 2.22 -5.30; W -3.52 -4.45 1.46; Si 0.98 -2.30 -5.30; W -1.30 -3.42 -4.70; Si 5.49 2.34 0.09; W 3.33 3.39 3.68; W 1.04 -2.27 5.55; Si 0.97 4.50 -4.00; W 1.05 2.25 5.58; Si 3.32 1.12 5.01; Si -1.23 -3.40 5.00; Si -1.30 -1.16 -6.01; Si -1.23 -1.14 6.21; W 5.50 2.24 -2.70; W 0.98 -0.04 -6.62; Si 5.62 2.32 2.80; Si -5.81 -3.49 0.32; Si -3.57 -2.30 -5.31; Si 3.25 -1.16 -6.00; W -3.50 -2.26 5.56; Si 1.04 0.00 6.88; Si -1.30 3.36 -6.00; Si -5.85 -3.41 -2.12; Si -3.49 -4.51 4.22; Si 3.31 -1.15 6.22; Si -1.23 3.37 6.21; Si -5.78 -3.45 2.57; Si 5.53 4.50 -1.33; Si -1.29 1.08 -7.30; W -3.56 -0.04 -6.61; Si 3.25 3.35 -6.00; Si -3.50 0.00 6.87; W -1.23 1.11 7.55; Si 3.32 3.37 6.21; Si 5.51 2.22 -5.31; W 0.98 4.48 -6.61; Si 3.25 1.08 -7.29; Si 5.51 4.49 -4.01; Si -1.29 -3.44 -7.30; W 5.59 2.25 5.55; W -5.84 -3.42 -4.69; Si 1.04 4.51 6.87; Si 0.98 2.22 -7.95; W 3.31 1.11 7.56; Si 5.59 4.51 4.22; Si 0.98 -2.30 -7.95; Si -5.76 -3.40 5.01; W -1.23 -3.40 7.55; Si 1.03 2.23 8.17; Si 1.03 -2.28 8.17; W -1.28 -1.18 -8.62; Si -3.56 -2.30 -7.95; Si -1.24 -1.15 8.86; Si -3.51 -2.28 8.17; Si 0.99 -0.04 -9.16; W 3.26 -1.17 -8.61; W -1.28 3.34 -8.61; Si 3.30 -1.15 8.86; W 1.03 -0.03 9.47; Si -1.24 3.37 8.86; W 5.52 4.48 -6.61; W 3.26 3.34 -8.61; Si -3.56 -0.04 -9.15; Si 5.58 4.51 6.87; Si 5.53 2.22 -7.95; Si -5.83 -3.44 -7.29; Si 3.30 3.37 8.86; Si -1.28 1.08 -9.95; W -3.51 -0.03 9.47; W -5.78 -3.40 7.56; Si 5.58 2.23 8.17; Si 0.99 4.48 -9.15; Si -1.24 1.09 10.15; Si 3.26 1.07 -9.95; W 1.03 4.49 9.47; Si -1.28 -3.44 -9.95; Si 3.30 1.09 10.15; W 0.99 2.21 -10.50; Si -1.24 -3.43 10.15; W 0.99 -2.30 -10.50; Si 1.02 2.23 10.82; Si 1.02 -2.29 10.81; W -3.55 -2.30 -10.50; Si -1.27 -1.26 -11.36; Si 5.53 4.48 -9.15; Si -3.52 -2.29 10.81; W -1.25 -1.17 11.48; Si 1.00 0.02 -11.58; W 5.57 4.49 9.47; Si -1.27 3.26 -11.36; Si 3.28 -1.26 -11.36; W 3.29 -1.17 11.48; W -1.25 3.35 11.48; Si -5.82 -3.44 -9.95; Si 1.02 -0.03 12.01; W 5.54 2.21 -10.50; Si -3.54 0.02 -11.58; Si -5.79 -3.43 10.15; Si 3.28 3.26 -11.36; Si 5.57 2.23 10.81; W 3.29 3.35 11.48; Si 1.00 -4.50 -11.58; Si -3.52 -0.03 12.01; W -1.27 1.04 -12.70; Si 1.02 4.48 12.01; Si -1.25 1.08 12.81; Si -3.54 -4.50 -11.58; W 3.28 1.04 -12.70; W -1.27 -3.48 -12.70; Si 3.29 1.08 12.81; Si -1.25 -3.43 12.81; W 1.02 2.22 13.36; W 1.02 -2.30 13.36; Si 1.00 0.02 -13.82; Si 5.56 4.48 12.01; W -3.53 -2.30 13.36; Si -1.27 -1.26 -14.04; Si -3.54 0.02 -13.82; W -5.81 -3.48 -12.70; Si -5.80 -3.43 12.81; Si -1.27 3.26 -14.04; Si 3.28 -1.26 -14.04; Si 1.00 -4.50 -13.82; W 5.56 2.22 13.36; Si 3.28 3.26 -14.04; Si -3.54 -4.50 -13.82"}, "run_times": ["relaxations with the learned potential PET-MAD, which propose the guest's sites, 3 runs (81 to 168 atoms): 169 to 377 s each on 16 vCPUs (AMD EPYC, Intel Xeon).", "r²SCAN relaxation, 21 runs (81 to 169 atoms): 79 to 1,565 s each on 8 vCPUs (AMD EPYC, Intel Xeon).", "r²SCAN single point, with a search for lower electronic states, in the DFT code, 5 runs (81 to 82 atoms): 287 to 564 s each on 8 vCPUs (AMD EPYC, Intel Xeon).", "PBEsol stresses of the perfect crystal, for its lattice, in the DFT code (3 atoms): 22 s on 16 vCPUs (AMD EPYC).", "PBEsol single point, with a search for lower electronic states, in the DFT code, 4 runs (81 to 82 atoms): 125 to 263 s each on 8 vCPUs (AMD EPYC, Intel Xeon).", "RPBE stresses of the perfect crystal, for its lattice, in the DFT code (3 atoms): 25 s on 16 vCPUs (AMD EPYC).", "RPBE single point, with a search for lower electronic states, in the DFT code, 4 runs (81 to 82 atoms): 126 to 252 s each on 8 vCPUs (AMD EPYC).", "r²SCAN single point, with a search for lower electronic states, in the DFT code (168 atoms): 998 s on 16 vCPUs (AMD EPYC).", "r²SCAN single point, with a search for lower electronic states, in the DFT code, 9 runs (168 to 169 atoms): 44 to 72 s each on one H200.", "PBEsol single point, with a search for lower electronic states, in the DFT code, 5 runs (168 to 169 atoms): 24 to 41 s each on one H200.", "RPBE single point, with a search for lower electronic states, in the DFT code, 5 runs (168 to 169 atoms): 24 to 43 s each on one H200.", "r²SCAN relaxation, 6 runs (168 to 169 atoms): 15 to 26 s each on one H200.", "r²SCAN relaxation (433 atoms): 19 s on one H100.", "r²SCAN single point, with a search for lower electronic states, in the DFT code, 2 runs (432 to 433 atoms): 78 to 108 s each on one H100.", "PBEsol single point, with a search for lower electronic states, in the DFT code, 2 runs (432 to 433 atoms): 27 to 39 s each on one H100.", "RPBE single point, with a search for lower electronic states, in the DFT code, 2 runs (432 to 433 atoms): 27 to 43 s each on one H100."]}